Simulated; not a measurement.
{"formula": "Sc2Pd5Ge", "space_group": "Pbam", "property": "electric field gradients and quadrupole couplings", "method": {"name": "r²SCAN", "program": "our DFT code", "known_error": "In our tests on 74 crystals, 83 quadrupole couplings of various elements lay typically 10% from the measured ones, and within 25% four times in five, though small ones can be far off."}, "notes": ["The gradients are for atoms at rest. Vzz is the tensor's principal value of largest size. A coupling is the size of eQVzz/h, for the isotope's tabulated quadrupole moment Q (Stone, IAEA, INDC(NDS)-0833, 2021). A site's number counts its element's sites in the structure's order."], "caution": "Some of these results are doubtful; see the notes after them.", "values": {"sites": {"Sc": {"Vzz_1e21_V_per_m2": -0.47, "asymmetry": 0.71, "Vzz_axis": "at 49° to its shortest bond (to Pd)", "isotope": "45Sc", "quadrupole_coupling_size_MHz": 2.48, "highest_NQR_line_MHz": 0.504}, "Pd1": {"Vzz_1e21_V_per_m2": -8.55, "asymmetry": 0.26, "isotope": "105Pd", "quadrupole_coupling_size_MHz": 136, "highest_NQR_line_MHz": 40.4}, "Pd2": {"Vzz_1e21_V_per_m2": -2.33, "asymmetry": 0.69, "isotope": "105Pd", "quadrupole_coupling_size_MHz": 37.2, "highest_NQR_line_MHz": 10.4}, "Pd3": {"Vzz_1e21_V_per_m2": -7.02, "asymmetry": 0.76, "isotope": "105Pd", "quadrupole_coupling_size_MHz": 112, "highest_NQR_line_MHz": 30.8}, "Ge": {"Vzz_1e21_V_per_m2": 5.43, "asymmetry": 0.95, "isotope": "73Ge", "quadrupole_coupling_size_MHz": 25.7, "highest_NQR_line_MHz": 3.95}}}, "structure": {"cell": {"a": 5.643, "b": 11.116, "c": 4.049}, "sites": [["Sc", "4g", 0.1903, 0.1391, 0], ["Pd", "2b", 0, 0, 0.5], ["Pd", "4g", 0.1915, 0.3915, 0], ["Pd", "4h", 0.0636, 0.7482, 0.5], ["Ge", "2d", 0, 0.5, 0.5]], "relaxed_in": "r²SCAN", "starting_structure": "a calculated one from the Alexandria database"}, "ground_state": {"method": "r²SCAN", "program": "our DFT code", "energy_above_hull_meV_per_atom": 57, "magnetic_order": "none"}, "notes_on_the_results": {"notes": ["The gradient at Pd1, Pd2 and Pd3 is what is left of large parts that cancel. In our repeats of gradients over 0.3 × 10²¹ V/m² that passed our other checks, our DFT code's and VASP's sizes differed by over a quarter at 3 of 36 sites of Pd and 12 of 55 of Pt.", "At Pd1, Pd2, Pd3 and Ge, a coarser mesh of k-points may change the gradient by up to a quarter, or by 0.04 × 10²¹ V/m² where it is small.", "Where the asymmetry is near 1, Vzz's sign and axis say little."]}, "run_times": {"this_property": ["Our DFT code, r²SCAN single point with electric field gradients, 2 runs (16 atoms): 17 s (378 k-points) and 25 s (704 k-points) on 16 vCPUs (Intel Xeon)."]}}